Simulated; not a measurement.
{"formula": "TcRu", "space_group": "P-6m2", "property": "Bader charges", "method": {"name": "r²SCAN, with Bader's analysis of the density", "program": "our DFT code", "known_error": "In our tests on over 100 crystals, our DFT code's and VASP's mean charges of an element differed by 0.01 e in the median, and by about 0.3 e at most, in perchlorates, where our DFT code's match a calculation with all the electrons."}, "notes": ["A Bader charge is not an oxidation state: in a salt it's usually smaller, and in an alloy it also counts how the atoms share the space.", "Our own script averages the atoms' charges, and gives any maximum of the density on a bond between two like atoms of a non-metal or metalloid to those atoms.", "Electrons between the atoms, as in an electride, count as an atom's unless the density has a maximum there."], "values": {"mean_charges_e": {"Tc": 0.19, "Ru": -0.19}, "mean_basin_volumes_Å3": {"Tc": 13.6, "Ru": 14.1}}, "structure": {"cell": {"a": 2.722, "c": 4.306}, "sites": [["Tc", "1a", 0, 0, 0], ["Ru", "1d", "1/3", "2/3", 0.5]], "relaxed_in": "r²SCAN", "starting_structure": "a calculated one from the Materials Project"}, "ground_state": {"method": "r²SCAN", "program": "our DFT code", "energy_above_hull_meV_per_atom": 15, "magnetic_order": "none"}, "notes_on_the_results": {"notes": ["The remaining notes are on the crystal's structure and ground state.", "The crystal lies 15 meV per atom above another structure of this formula, one from OQMD in space group Pmma."]}, "run_times": {"this_property": ["Our DFT code, r²SCAN single point with Bader charges (2 atoms, 9,216 k-points): 10 s on 4 vCPUs (Intel Xeon)."]}}